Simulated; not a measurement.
{"formula": "CaCoP2O7", "space_group": "P-1", "property": "lattice thermal conductivity", "of": {"temperature_K": 600}, "method": {"name": "the phonons' Boltzmann equation with three-phonon, four-phonon and isotope scattering but none by spins, and wave-like tunnelling between branches, on forces from r²SCAN+U", "program": "The DFT code, phono3py 4.13 and FourPhonon 1.3, with our own scripts for the force constants", "known_error": "In our test of r²SCAN near 300 K on 7 crystals with such strongly damped phonons, it was typically a factor of 1.4 from the measured value, and mostly too low. None of those was a metal or a magnet, or held hydrogen."}, "notes": ["Those differ slightly, which adds to the error of any difference between the runs, and can by itself fail a check.", "The crystal is taken as perfectly ordered, and any mixing of its elements on one kind of site, as in a solid solution, would usually lower the conductivity, and greatly if their masses differ widely.", "The conductivity is a mean over directions, for the perfect lattice as it is at 0 K, whether or not that survives to this temperature.", "The force constants were fitted to the forces in 70 randomly displaced supercells, with Born charges found by perturbation theory with PBEsol+U, on the crystal as relaxed in that, with a U of 3.32 eV on Co.", "The forces are those of the antiferromagnetic state that was calculated, at 0 K. Heat that the spins carry is left out, and so is their scattering of phonons. That scattering would lower the lattice's part, above all where the spins are disordered. In our test at 300 K, MnF₂, MnO and MnTe, and NiO and Fe₂O₃ with a U, came out at 0.7 to 1.4 times their measured conductivities, but Cr₂O₃ at 3.4 times.", "The strongest bonds set the cubic forces' share, which says little of a loosely held atom.", "The carriers' medians are weighted by the heat that each mode carries, and that of the free path needn't be the product of the other two. These medians follow whichever modes still carry the heat, so more scattering can raise them.", "Branches are counted from the lowest at each wavevector.", "The phonons' mesh has 343 wavevectors, and a listed mode's share of the heat is that of all its equivalent wavevectors together. The modes nearest Γ also stand for the longer waves that the mesh misses, so their shares, and those of the lowest frequencies, depend on the mesh. The four-phonon rates are sampled at random, so the lifetime and share of a mode that is scattered mostly that way can be far off.", "Tunnelling between branches is in the conductivity, and is left out of the shares of the heat and of the medians.", "The grains' walls are taken to scatter every phonon. The values by axis within one grain have the bulk crystal's tunnelling.", "An element's sites are numbered in the order in which the structure lists them.", "The heat capacity and the diffusivity too are the vibrations' alone.", "Wavevectors q are in the reciprocal axes of the conventional cell.", "The remaining notes are on the crystal's structure and ground state.", "In our tests on oxides, the gap in r²SCAN with a U missed measured ones by 0.5 eV on average, and was about as often too wide as too narrow.", "r²SCAN+U can choose the wrong magnetic order, or give one to a crystal that really has none."], "caution": "Some of these results are doubtful; see the notes after them.", "values": {"conductivity_W_per_m_K": 1.4, "conductivity_by_axis_W_per_m_K": {"a": 1.3, "b": 1.6, "c": 1.4}, "principal_conductivities_W_per_m_K": [1.2, 1.5, 1.6], "isotopically_pure_conductivity_W_per_m_K": 1.4, "conductivity_in_100_nm_grains_W_per_m_K": 1.4, "conductivity_by_axis_within_one_100_nm_grain_W_per_m_K": {"a": 1.2, "b": 1.5, "c": 1.4}, "frequency_below_which_heat_is_carried_in_100_nm_grains_cm-1": {"50%": 106, "90%": 954}, "percent_of_heat_by_the_lowest_three_branches_in_100_nm_grains": 46, "lattice_thermal_diffusivity_mm2_per_s": 0.45, "isochoric_heat_capacity_MJ_per_m3_K": 3.13, "heat_carriers": {"median_free_path_nm": 1.4, "median_speed_km_per_s": 2.7, "median_lifetime_ps": 0.53, "percent_of_heat_capacity_that_carries_half_the_heat": 1.7}, "frequency_below_which_heat_is_carried_cm-1": {"50%": 97, "90%": 942}, "percent_of_heat_by_frequency_cm-1": {"0 to 200": 71, "200 to 400": 12, "400 to 600": 6, "600 to 800": 1, "800 to 1000": 2, "1000 to 1200": 7, "over 1200": 1}, "percent_of_heat_by_branch": {"1": 18, "2": 18, "3": 14, "4": 3, "5": 3, "6": 3, "7 to 66": 42}, "modes_that_carry_the_most_heat": [{"branch": 1, "at": "q = (0, 0, 1/7)", "equivalent_wavevectors": 2, "frequency_cm-1": 25, "speed_km_per_s": 3.4, "lifetime_ps": 12, "percent_of_heat": 3.7}, {"branch": 3, "at": "q = (0, 1/7, 0)", "equivalent_wavevectors": 2, "frequency_cm-1": 57, "speed_km_per_s": 6.8, "lifetime_ps": 2.4, "percent_of_heat": 2.9}, {"branch": 1, "at": "q = (0, 1/7, 0)", "equivalent_wavevectors": 2, "frequency_cm-1": 26, "speed_km_per_s": 3.1, "lifetime_ps": 8.4, "percent_of_heat": 2.2}, {"branch": 3, "at": "q = (0, 0, 1/7)", "equivalent_wavevectors": 2, "frequency_cm-1": 50, "speed_km_per_s": 6.4, "lifetime_ps": 1.8, "percent_of_heat": 1.9}, {"branch": 2, "at": "q = (1/7, −1/7, 0)", "equivalent_wavevectors": 2, "frequency_cm-1": 37, "speed_km_per_s": 4.5, "lifetime_ps": 3.2, "percent_of_heat": 1.7}, {"branch": 3, "at": "q = (0, 1/7, −1/7)", "equivalent_wavevectors": 2, "frequency_cm-1": 67, "speed_km_per_s": 6.2, "lifetime_ps": 1.9, "percent_of_heat": 1.7}, {"branch": 2, "at": "q = (0, 1/7, 0)", "equivalent_wavevectors": 2, "frequency_cm-1": 31, "speed_km_per_s": 3.9, "lifetime_ps": 3.8, "percent_of_heat": 1.5}, {"branch": 2, "at": "q = (0, 0, 1/7)", "equivalent_wavevectors": 2, "frequency_cm-1": 31, "speed_km_per_s": 4.2, "lifetime_ps": 3.4, "percent_of_heat": 1.5}], "heat_capacity_weighted_anharmonic_linewidth_percent_of_frequency": 7.6, "cubic_forces_at_classical_thermal_displacements_percent_of_harmonic": 19, "four_phonon_percent_of_heat_carrying_phonons_scattering": 24, "tunnelling_percent_of_conductivity": 53}, "structure": {"cell": {"a": 6.563, "b": 6.543, "c": 6.462, "alpha": 96.83, "beta": 87.56, "gamma": 114.02}, "sites": [["Ca", "2i", 0.1918, 0.2366, 0.3696], ["Co", "2i", 0.2249, 0.6, 0.8506], ["P", "2i", 0.2544, 0.7333, 0.3585], ["P", "2i", 0.3251, 0.1382, 0.8729], ["O", "2i", 0.1325, 0.5525, 0.1779], ["O", "2i", 0.1382, 0.882, 0.4385], ["O", "2i", 0.1509, 0.8992, 0.8788], ["O", "2i", 0.2565, 0.2929, 0.7642], ["O", "2i", 0.3028, 0.6132, 0.5267], ["O", "2i", 0.4329, 0.2487, 0.0856], ["O", "2i", 0.482, 0.8992, 0.2699]], "relaxed_in": "r²SCAN+U (U = 2.3 eV on Co)", "starting_structure": "a calculated one from the Materials Project"}, "ground_state": {"method": "r²SCAN+U", "program": "dft", "energy_above_hull_meV_per_atom": 5, "magnetic_order": "antiferromagnetic"}, "notes_on_the_results": {"notes": ["The direction of the lowest principal value lies 33° from the normal to b and c.", "The conductivity would be 18% higher without four-phonon scattering, and unchanged in the relaxation-time approximation.", "Our own correction for the longest sound waves, which phono3py's mesh samples poorly, gives 6% of the conductivity.", "Tunnelling isn't calculated again for the mean values without four-phonon scattering, with one isotope of each element and in grains, but is held at 0.75 W/(m K).", "By the fitted force constants, the lowest optical mode at Γ is 77 cm⁻¹, with 57% of its kinetic energy on Ca and 35% on O (14% on O5); and the lowest mode of the waves that double the cell, at q = (1/2, 1/2, 0), is 49 cm⁻¹, with 41% of its kinetic energy on O (17% on O5), 26% on Ca, 18% on Co and 15% on P (11% on P1).", "At 600 K its phonons are strongly damped. Heat then also shifts their frequencies, which is left out, and can change the value by a third or more.", "A separate calculation of its harmonic spectrum, by frozen waves, found no imaginary mode at its own wavevectors.", "The remaining notes are on the crystal's structure and ground state.", "The crystal's relaxation moved far from the starting structure.", "The crystal lies 5 meV per atom above another structure of this formula, one built by analogy with a form of CaCuP₂O₇, in space group P2_1/c."]}, "run_times": {"this_property": ["Drawing of randomly displaced supercells: 9 s on 4 vCPUs (AMD EPYC).", "r²SCAN+U single point, 56 runs (spin-polarised): from 27 s (132 atoms, 1 k-point) to 17 min (220 atoms, 4 k-points) on 16 vCPUs (AMD EPYC), summing to 5.7 h.", "r²SCAN+U single point, with its SCF unconverged, 12 runs (spin-polarised): from 15 min (132 atoms, 4 k-points) to 2.8 h (220 atoms, 4 k-points) on 16 vCPUs (AMD EPYC), summing to 7.3 h.", "r²SCAN+U single point, 12 runs (spin-polarised): from 26 min (132 atoms, 4 k-points) to 3.3 h (220 atoms, 4 k-points) on 32 vCPUs, summing to 16 h.", "r²SCAN+U single point, 6 runs (spin-polarised): from 8.1 min (132 atoms, 1 k-point) to 31 min (132 atoms, 2 k-points) on 16 vCPUs (AMD EPYC), summing to 2.0 h.", "PBEsol+U single point, 3 runs (44 atoms, spin-polarised): from 13 s (24 k-points) to 49 s (96 k-points) on 16 vCPUs (AMD EPYC), summing to 83 s.", "PBEsol+U search for the lowest filling of the orbitals (44 atoms, 8 k-points, spin-polarised, light settings): 7.0 min on 4 vCPUs (AMD EPYC).", "PBEsol+U relaxation (44 atoms, 24 k-points, spin-polarised, 8 steps): 43 s on 16 vCPUs (AMD EPYC).", "PBEsol+U single point with band energies, 2 runs (44 atoms, 96 k-points, spin-polarised): 69 s (bands at 46 k-points) and 85 s (bands at 91 k-points) on 16 vCPUs (AMD EPYC).", "PBEsol+U DFPT permittivity and Born charges with their ground state (44 atoms, 18 k-points, spin-polarised): 12 min on 16 vCPUs (AMD EPYC).", "phono3py and FourPhonon, phonon Boltzmann transport with three-phonon scattering and randomly sampled four-phonon processes, after a fit of force constants to given forces (22 atoms, 343 three-phonon q-points): 22 min on 16 vCPUs (AMD EPYC).", "Together these used 775 vCPU-hours."]}}